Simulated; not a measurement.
{"formula": "Cs2RbBr3", "space_group": "Immm", "property": "relaxed structure and formation energy", "method": {"name": "r²SCAN+rVV10", "program": "dft"}, "notes": ["A learned potential took the relaxation's first steps, and DFT finished it. No distortion of lower symmetry was looked for, except any that an order of spins or orbitals brings, so the crystal may be unstable against one.", "The hull is built from a list of measured and predicted phases of these elements, in the same method. Most of those were relaxed by a learned potential and then loosely by DFT, which in a few left the potential's cell as it was.", "A label such as Br1 counts that element's sites, in the structure's order.", "The formation energy is relative to bcc Cs, bcc Rb and solid Br₂.", "The gap of a halide in r²SCAN+rVV10 is typically 25 to 35% too narrow, by our tests."], "values": {"formation_energy_eV_per_atom": -2.001, "energy_above_hull_meV_per_atom": 34, "cohesive_energy_eV_per_atom": 3.14, "band_gap_eV": 4.84, "gap_is_direct": true, "least_direct_gap_eV": 4.84, "density_g_per_cm3": 3.65, "volume_Å3_per_atom": 44.75, "magnetic_order": "none", "dimensions_of_bonding": 3, "is_polar": false, "nearest_neighbours_Å": {"Rb–Br": 3.44, "Cs–Br": 3.56}, "neighbours": {"Cs": "6 Br (2 at 3.56, 2 at 3.57 and 2 at 3.63 Å) [CsBr₆ octahedron]", "Rb": "6 Br (4 at 3.44 and 2 at 3.56 Å) [RbBr₆ octahedron, angles 87 to 93°]", "Br1": "2 Rb at 3.56 Å and 4 Cs at 3.57 Å", "Br2": "2 Rb at 3.44 Å and 4 Cs (2 at 3.56 and 2 at 3.63 Å)"}, "lowest_mixture_of_other_formulas": [{"formula": "CsBr", "space_group": "Pm-3m", "share_of_atoms": 0.667, "formation_energy_eV_per_atom": -2.06, "structure_is_from": "the Materials Project"}, {"formula": "RbBr", "space_group": "Pm-3m", "share_of_atoms": 0.333, "formation_energy_eV_per_atom": -1.985, "structure_is_from": "the Materials Project"}], "energy_above_that_mixture_meV_per_atom": 34}, "structure": {"cell": {"a": 4.997, "b": 7.113, "c": 15.108}, "sites": [["Cs", "4i", 0, 0, 0.331], ["Rb", "2a", 0, 0, 0], ["Br", "2d", 0.5, 0, 0.5], ["Br", "4j", 0.5, 0, 0.1569]], "relaxed_in": "r²SCAN+rVV10", "before_relaxation": {"source": "a calculated one from the Alexandria database", "space_group": "Immm", "cell": {"a": 5.117, "b": 7.252, "c": 15.397}, "sites": [["Cs", "4i", 0, 0, 0.332], ["Rb", "2a", 0, 0, 0], ["Br", "2d", 0.5, 0, 0.5], ["Br", "4j", 0.5, 0, 0.1583]]}}, "notes_on_the_results": {"notes": ["The RbBr in the mixture lies 3 meV per atom below its usual form, which is in space group Fm-3m (COD 9009737).", "Another structure of this formula, one from OQMD in space group P-3m1, lies 2 meV per atom below the crystal, which counts as a tie, and its volume is about 2% larger.", "No moments survive from a start with parallel spins.", "The band gap is direct, at Γ."], "on_the_method": {"known_error": "On compounds with a large volume per atom in our tests, it missed measured formation enthalpies by 0.06 eV per atom and volumes by 1.7% on average. Its competing phases and elements may have used any of our builds. Put on one zero, their energies agreed within 0.13 meV per atom in nine of ten, but about one magnetic run in fifty ended in another state."}}, "run_times": {"relaxation_and_ground_state": ["The learned potential PET-MAD, first guess at the structure, which DFT may not use (6 atoms): 10 s on 4 vCPUs (AMD EPYC).", "r²SCAN+rVV10 single point (6 atoms, 48 k-points, spin-polarised): 16 s on 4 vCPUs (Intel Xeon).", "r²SCAN+rVV10 relaxation (6 atoms, 48 k-points, 5 steps): 23 s on 4 vCPUs (Intel Xeon).", "r²SCAN+rVV10 relaxation (6 atoms, 144 k-points, 2 steps): 5 s on 16 vCPUs (Intel Xeon).", "r²SCAN+rVV10 single point with band energies, 2 runs (6 atoms, 48 k-points): 12 s (bands at 10 k-points) and 13 s (bands at 42 k-points) on 4 vCPUs (Intel Xeon).", "Together these used 6.3 vCPU-minutes."]}}